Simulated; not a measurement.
{"formula": "FePtGaO6", "space_group": "P-31c", "property": "electric field gradients and quadrupole couplings", "method": {"name": "r²SCAN+U (U = 2.5 eV on Fe)", "program": "dft", "known_error": "In our tests on 74 crystals, none a known magnet or with a U, 83 quadrupole couplings lay typically 10% from the measured ones, but small ones can be far off, and in four salts with nearly degenerate d orbitals Fe's Mössbauer splittings were mostly 1.6 to 3 times too large."}, "notes": ["The gradients are for atoms at rest. Vzz is the tensor's principal value of largest size. A coupling is the size of eQVzz/h, for the isotope's tabulated quadrupole moment Q (Stone, IAEA, INDC(NDS)-0833, 2021).", "Spin–orbit coupling is left out, which can move the gradients at and beside Pt. In our tests it moved some heavy elements' by next to nothing, and Bi's in Bi₂Se₃ by over half.", "The remaining notes are on the crystal's structure and ground state.", "With spin–orbit coupling a gap in r²SCAN+U is usually too narrow, so it needn't be nearer the real one than the gap without.", "The magnetic orders were compared without spin–orbit coupling, which is strong on Pt, and can change which is lowest.", "r²SCAN+U can choose the wrong magnetic order, or give one to a crystal that really has none."], "caution": "The crystal's structure or ground state is in some doubt; see the notes after the results.", "values": {"sites": {"Fe": {"Vzz_1e21_V_per_m2": -0.29, "asymmetry": 0.0}, "Pt": {"Vzz_1e21_V_per_m2": null}, "Ga": {"Vzz_1e21_V_per_m2": 1.74, "asymmetry": 0.0, "Vzz_axis": "along c", "isotope": "69Ga", "quadrupole_coupling_size_MHz": 7.17, "highest_NQR_line_MHz": 3.59}, "O": {"Vzz_1e21_V_per_m2": 8.56, "asymmetry": 0.62, "isotope": "17O", "quadrupole_coupling_size_MHz": 5.3, "highest_NQR_line_MHz": 1.49}}}, "structure": {"cell": {"a": 5.024, "c": 8.572}, "sites": [["Fe", "2b", 0, 0, 0], ["Pt", "2c", "1/3", "2/3", 0.25], ["Ga", "2d", "2/3", "1/3", 0.25], ["O", "12i", 0.0009, 0.3424, 0.1281]], "relaxed_in": "r²SCAN+U (U = 2.5 eV on Fe)", "starting_structure": "a calculated one from the Alexandria database"}, "ground_state": {"method": "r²SCAN+U", "program": "dft", "energy_above_hull_meV_per_atom": 143, "magnetic_order": "antiferromagnetic", "kind_of_order_is_decided_in_this_method": false}, "notes_on_the_results": {"notes": ["In 10²¹ V/m², Vzz comes out as +7.56 (asymmetry 0.00) at Pt. That isn't given as a value, since it's what is left of large parts that cancel, on which our codes have disagreed.", "By Löwdin's projections, Ga's p orbital along the axis of Vzz holds 0.42 electrons, and the two across it 0.46 each on average. These counts move charge from anions to cations, so they compare only between sites with like neighbours, and to about 0.03 electron. In our tests an imbalance of under 0.2 electron followed the gradient poorly.", "The gradients are those of the magnetic state, whose order, uneven filling of the orbitals or slight distortion can give a site a gradient or an asymmetry that the structure's symmetry forbids. Where it makes a site's atoms differ, the largest is given. Vzz runs from +7.68 to +8.56 at O. An NQR line leaves out the hyperfine field of that order, which would split it.", "The remaining notes are on the crystal's structure and ground state.", "In its magnetic order, a distortion shifts atoms by up to 0.06 Å, which is averaged out in the structure that is given.", "The electrons with a U may settle in several states, and this is the lowest that a search found in this cell.", "The crystal has moments on Pt, which has no U, and in our tests on such compounds so narrow a gap in r²SCAN+U was typically a seventh of HSE06's."]}, "run_times": {"this_property": ["r²SCAN+U single point with electric field gradients (18 atoms, 320 k-points, spin-polarised): 47 s on 16 vCPUs (AMD EPYC).", "r²SCAN+U single point (18 atoms, 320 k-points, spin-polarised): 54 s on 16 vCPUs (AMD EPYC).", "Together these used 27 vCPU-minutes."]}}